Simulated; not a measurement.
{"formula": "SrZn2F6", "space_group": "C2/m", "property": "band gap under pressure", "method": {"name": "r²SCAN, from cells of slightly less and more volume with the shape and atoms relaxed, at 0 K", "program": "our DFT code", "known_error": "In our tests of r²SCAN on nine mostly stiff crystals without moments, the gap's dE/d ln V was on average 1.0 eV from the measured one and its dE/dP 7 meV per GPa, though a soft crystal's error per GPa can be many times that."}, "notes": ["The remaining notes are on the crystal's structure and ground state.", "The gap of a halide in r²SCAN is typically 25 to 35% too narrow, by our tests."], "caution": "The crystal's structure or ground state is in some doubt; see the notes after the results.", "values": {"gap_slope_with_pressure_meV_per_GPa": 23.6, "gap_slope_with_log_volume_eV": -1.49, "least_direct_gap_slope_with_log_volume_eV": -1.87, "hydrostatic_bulk_modulus_GPa": 63.2}, "structure": {"cell": {"a": 10.188, "b": 4.01, "c": 7.389, "beta": 119.24}, "sites": [["Sr", "2a", 0, 0, 0], ["Zn", "4i", 0.1731, 0, 0.5931], ["F", "4i", 0.0175, 0, 0.6844], ["F", "4i", 0.2855, 0, 0.4154], ["F", "4i", 0.3422, 0, 0.877]], "relaxed_in": "r²SCAN", "starting_structure": "a calculated one from the Alexandria database"}, "ground_state": {"method": "r²SCAN", "program": "our DFT code", "energy_above_hull_meV_per_atom": 28, "band_gap_eV": 5.18, "magnetic_order": "none"}, "repeats": [{"of": "a calculation under pressure", "report": ["This is VASP's calculation of the response to pressure, in r²SCAN, after the crystal was relaxed again.", "Under pressure: with 2% less and more volume (steps of 0.02 in ln V), and the shape and atoms relaxed, the pressure changes by +1.28 and −1.26 GPa, which is a bulk modulus of 63.5 GPa.", "The r²SCAN gap changes by +30 meV when squeezed and by −31 meV when stretched, so dE/d ln V is −1.51 eV and dE/dP is 23.8 meV per GPa.", "The least direct gap changes by +36 meV when squeezed and by −39 meV when stretched, so its dE/d ln V is −1.87 eV and its dE/dP is 29.5 meV per GPa.", "To allow for noise, this repeat takes a kink 1.5 times as large as a first run would. It may leave a strained cell's shape less fully relaxed, and doesn't refine its search for the band edges."], "run_times": {"this_calculation": ["The learned potential PET-OMat, finite-difference Hessian to precondition DFT's relaxation, 6 runs (9 atoms): 7 to 10 s each on 4 vCPUs (AMD EPYC), summing to 51 s."]}}], "notes_on_the_results": {"notes": ["With 2% less and more volume (steps of 0.02 in ln V), and the shape and atoms relaxed, the pressure changes by +1.30 and −1.23 GPa, which is a bulk modulus of 63.2 GPa. Each 1% of volume changes a by 0.37%, b by 0.31% and c by 0.36%, and the angles too.", "The r²SCAN gap changes by +29 meV when squeezed and by −31 meV when stretched, so dE/d ln V is −1.49 eV and dE/dP is 23.6 meV per GPa.", "The least direct gap changes by +36 meV when squeezed and by −39 meV when stretched, so its dE/d ln V is −1.87 eV and its dE/dP is 29.6 meV per GPa.", "The remaining notes are on the crystal's structure and ground state.", "Another structure of this formula, one from Alexandria in space group P-31m, lies 16 meV per atom below the crystal."]}, "run_times": {"this_property": ["Our DFT code, r²SCAN relaxation in a fixed cell, 9 runs (9 atoms, 288 k-points): from 7 s (1 step) to 16 s (5 steps) on 16 vCPUs (AMD EPYC), summing to 94 s.", "Our DFT code, r²SCAN single point with band energies, 3 runs (9 atoms, 72 k-points, bands at 66 k-points): 11 to 13 s each on 4 vCPUs (AMD EPYC), summing to 37 s.", "Together these used 28 vCPU-minutes."]}}